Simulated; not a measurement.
{"formula": "RaSrBiAt", "space_group": "R3m", "property": "orbital make-up of the electronic states", "method": {"name": "r²SCAN+rVV10, with Löwdin's projections of the states", "program": "our DFT code", "known_error": "In our tests on 61 crystals, our DFT code and VASP agreed within 0.05 eV on a centre and 1 point on a share nine times in ten, but another choice of orbitals often changes a share by 10 to 60% of itself, and typically moves a centre by 0.1 eV, or by 0.3 for an early metal's d and 0.7 for a metal's p."}, "notes": ["Our DFT code projects the states on free atoms' orbitals, made orthogonal by Löwdin's method, and our own script averages over energy, so counts and shares are approximate.", "A shell's centre is the mean energy of the middle 80% of its filled states, over all its element's atoms, and its marks are the means around their 10% and 90% points. Its count includes its share of the bonds, so a formally empty shell has one too.", "Energies are from the valence-band top, and states are counted down to −17 eV. A shell may have gaps between its marks, so its centre is a mean and needn't be a level. Weight in a distant band can pull a mark far out, and the centre too.", "The shares of the highest filled and the lowest empty state are means over any states that are degenerate with them. Those within 0.3 eV can differ, since a flatter band nearby can outweigh that state.", "The empty d shells of Ra and Sr are projected on for the shares, and not for the counts.", "The d shells of Ra and Sr are wide enough to take in part of the neighbours' states, so their weight in the filled states can be too high.", "These states are calculated without spin–orbit coupling, which would split At 6p and Bi 6p, and could mix or swap the make-up of the band edges.", "The remaining notes are on the crystal's structure and ground state.", "Nearly all the compounds of At and Ra from which the hull is built are copies of like elements' compounds, so a missing competing phase is likelier than usual.", "Spin–orbit coupling, left out unless a result names it, is strong in At. In our r²SCAN tests it raised four astatides' formation energies by 0.2 eV per At atom, lowered KAtF₄'s by as much, and narrowed the astatides' gaps by up to 0.9 eV.", "The ground state's two gaps alone don't show whether spin–orbit coupling has inverted the bands.", "Without spin–orbit coupling, the gap in r²SCAN+rVV10 of a compound of Pb, Bi or Po can be far wider than the real one, as it is in PbTe and Bi₂Te₃.", "With spin–orbit coupling a gap in r²SCAN+rVV10 is usually too narrow, unless the bands are inverted, so it needn't be nearer the real one than the gap without."], "caution": "Some of these results are doubtful; see the notes after them.", "values": {"filled_shells": {"Bi 6s": {"electrons_per_atom": 1.8, "centre_eV": -9.07, "lower_mark_eV": -9.9, "upper_mark_eV": -9.0}, "Bi 6p": {"electrons_per_atom": 5.0, "centre_eV": -0.56, "lower_mark_eV": -1.3, "upper_mark_eV": -0.1}, "At 6p": {"electrons_per_atom": 5.7, "centre_eV": -3.54, "lower_mark_eV": null, "upper_mark_eV": -3.1}}, "shares_within_0.3_eV_of_the_valence_band_top_percent": {"Bi 6p": 69, "Ra 6d": 14, "Sr 4d": 13, "At 6p": 1, "the rest": 3}, "shares_within_0.3_eV_of_the_conduction_band_bottom_percent": {"Ra 6d": 14, "Sr 4d": 11, "Bi 6s": 9, "Bi 6p": 5, "At 6p": 1, "the rest": 59}, "shares_of_the_highest_filled_state_percent": {"Bi 6p": 67, "Sr 4d": 15, "Ra 6d": 12, "At 6p": 5, "the rest": 1}, "shares_of_the_lowest_empty_state_percent": {"Bi 6s": 15, "Sr 4d": 3, "Ra 6d": 1, "Bi 6p": 1, "the rest": 81}}, "structure": {"cell": {"a": 5.093, "c": 24.869}, "sites": [["Ra", "3a", 0, 0, 0], ["Sr", "3a", 0, 0, 0.4756], ["Bi", "3a", 0, 0, 0.7454], ["At", "3a", 0, 0, 0.2321]], "relaxed_in": "r²SCAN+rVV10", "starting_structure": "a guess, made by putting other elements into another crystal's structure, with its cell estimated from like compounds, by learned potentials and a fit to DFT's volumes"}, "ground_state": {"method": "r²SCAN+rVV10", "program": "our DFT code", "energy_above_hull_meV_per_atom": 18, "magnetic_order": "none"}, "notes_on_the_results": {"notes": ["Part of At 6p lies far down, among the s bands, which pull its lower mark down to −4.0 eV, so that isn't given as a value.", "The rest of the states lies in shells that aren't named, such as most elements' outer s, or in no orbital, as between the atoms. At the conduction-band bottom it is so large that the named shells are a poor description. Most metals' empty p shells aren't projected on, so their neighbours' counts and shares take in part of that weight."]}, "run_times": {"this_property": ["Our DFT code, r²SCAN+rVV10 single point with density of states, 2 runs (4 atoms, 6×6×6 k-mesh, 13×13×13 k-mesh for the density of states): 25 to 36 s each on 16 vCPUs.", "Of these, the runs added for the analysis of the shells (methods run: r²SCAN+rVV10) used 9.6 vCPU-minutes.", "Of these, the runs added for the analysis of the band edges (methods run: r²SCAN+rVV10) used 6.7 vCPU-minutes.", "A calculation may also rest on runs that weren't added for it."]}}